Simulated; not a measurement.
{"material": "amorphous Si₀.₈La₀.₂O₁.₉ on 4H-SiC", "family": "amorphous insulators on GaN and silicon carbide", "design": {"channel": "4H-SiC", "host": "Si", "guest": "La", "share": 0.2, "nitrogen": 0}, "what": "one cell of amorphous Si₀.₈La₀.₂O₁.₉", "formula": "La8O76Si32", "method": "Quenched from the melt with the learned potential PET-MAD, which also gave the vibrations, and relaxed with its cell in r²SCAN (our DFT code). The gap with vibrations is from one snapshot, so its difference from the gap at rest is noisy. A gap is at Γ. It passes over one filled level for every 20 anions, and up to as many empty ones that are spread over fewer than ten atoms. The optical permittivity is from r²SCAN in VASP.", "check_against_measurements": {"summary": "Barriers for holes were compared with 18 photoemission values from three groups, mostly of simple oxides on GaN. A change of insulator within one group's values was 0.63 eV off, against 1.03 eV for predicting no change, but among the metal oxides alone it was hardly better than predicting no change. Barriers for electrons failed the same check (1.6 eV off, no better than no change), and oxynitrides, the interface's own dipole and the other properties are unchecked.", "properties": {"barrier for holes": {"bar": "missed, with an error in a change of 0.63 eV, where 0.5 was allowed and predicting no change gives 1.03", "least_change_taken_as_resolved": "0.65 eV"}}, "failed": {"barrier for electrons": "an error in a change of 1.63 eV, against a bar of 0.50 and 1.60 for predicting no change"}}, "caveats": ["The hybrid's gaps of these glasses can miss those of real films by about 2 eV either way. Silica's is 9.9 eV against a measured 8.9 (Afanas'ev and Stesmans, 2000), and MgO's barriers on GaN are 2.3 eV for holes and 0.1 for electrons, against a measured 1.2 and 2.8 (Supardan and colleagues, 2019)."], "caution": "Some of these results are doubtful; see the notes after them.", "quench_ps": 13.8, "partly_crystallised": false, "density_g_cm3": 3.139, "optical_permittivity_zz": 2.506, "gap_ev": {"r2scan": 4.523, "hse06": 6.165, "dielectric_dependent_pbe0": 8.392, "dielectric_dependent_pbe0_with_vibrations": 8.2}, "cations": {"La": {"anions_around": 7.25, "median_bond_angstrom": 2.586}, "Si": {"anions_around": 4.0, "median_bond_angstrom": 1.627}}, "largest_force_left_ev_angstrom": 0.032, "structure_from_learned_potential": {"lattice_angstrom": [[12.012, 0.0, 0.0], [0.0, 12.012, 0.0], [0.0, 0.0, 12.012]], "sites_fractional": [["O", 0.9256, 0.2051, 0.653], ["Si", 0.1966, 0.5463, 0.209], ["O", 0.415, 0.1567, 0.4491], ["Si", 0.9153, 0.3468, 0.0571], ["Si", 0.1077, 0.1013, 0.29], ["O", 0.8635, 0.4388, 0.5837], ["O", 0.7437, 0.3417, 0.8113], ["Si", 0.7827, 0.3754, 0.5001], ["La", 0.8882, 0.6392, 0.6103], ["O", 0.5205, 0.0848, 0.0723], ["O", 0.5496, 0.5628, 0.3166], ["O", 0.0564, 0.7526, 0.3646], ["O", 0.3785, 0.3139, 0.8348], ["O", 0.2396, 0.414, 0.6849], ["Si", 0.4066, 0.0041, 0.0907], ["O", 0.8044, 0.7978, 0.1732], ["O", 0.8072, 0.837, 0.9251], ["Si", 0.9008, 0.244, 0.2968], ["O", 0.9251, 0.0059, 0.7589], ["O", 0.1313, 0.8426, 0.1802], ["O", 0.4619, 0.4483, 0.4793], ["Si", 0.1608, 0.6621, 0.6532], ["O", 0.831, 0.9684, 0.3751], ["Si", 0.1597, 0.3829, 0.0187], ["O", 0.076, 0.9793, 0.3381], ["O", 0.2413, 0.9744, 0.7275], ["Si", 0.6949, 0.2651, 0.7117], ["La", 0.3958, 0.7532, 0.2925], ["O", 0.2083, 0.4321, 0.1359], ["Si", 0.6101, 0.7757, 0.5045], ["O", 0.3984, 0.9153, 0.9899], ["La", 0.0757, 0.9122, 0.821], ["Si", 0.3462, 0.7904, 0.0013], ["O", 0.2276, 0.6592, 0.7743], ["O", 0.1575, 0.1879, 0.7176], ["Si", 0.5418, 0.811, 0.716], ["O", 0.103, 0.1049, 0.1571], ["O", 0.0718, 0.565, 0.6307], ["O", 0.9548, 0.6442, 0.2076], ["O", 0.3777, 0.1469, 0.6884], ["Si", 0.1267, 0.856, 0.316], ["O", 0.6065, 0.7643, 0.2522], ["Si", 0.8606, 0.0943, 0.6863], ["O", 0.66, 0.2245, 0.9773], ["Si", 0.2789, 0.1708, 0.4555], ["O", 0.3082, 0.0964, 0.0822], ["Si", 0.1209, 0.7602, 0.0739], ["Si", 0.6791, 0.8747, 0.9304], ["O", 0.8511, 0.3087, 0.403], ["O", 0.2402, 0.0727, 0.5434], ["O", 0.3965, 0.7064, 0.9119], ["O", 0.8144, 0.1491, 0.2532], ["Si", 0.36, 0.6524, 0.7967], ["Si", 0.8928, 0.7296, 0.9323], ["O", 0.4819, 0.7864, 0.4707], ["O", 0.1351, 0.0383, 0.9491], ["O", 0.2469, 0.8516, 0.3773], ["O", 0.7939, 0.4056, 0.0233], ["O", 0.8008, 0.0349, 0.5758], ["Si", 0.0041, 0.6303, 0.3341], ["O", 0.6291, 0.743, 0.6353], ["O", 0.5055, 0.9282, 0.6608], ["O", 0.8711, 0.8205, 0.5467], ["O", 0.0259, 0.411, 0.0176], ["O", 0.626, 0.8378, 0.0496], ["O", 0.3038, 0.5723, 0.2851], ["O", 0.4232, 0.9625, 0.2157], ["O", 0.2175, 0.4375, 0.9093], ["O", 0.6682, 0.8986, 0.4907], ["Si", 0.5564, 0.4406, 0.3856], ["Si", 0.6538, 0.646, 0.3088], ["Si", 0.5905, 0.1103, 0.9593], ["O", 0.1554, 0.6372, 0.116], ["O", 0.2334, 0.1357, 0.3312], ["O", 0.9242, 0.6925, 0.8107], ["O", 0.1025, 0.5362, 0.3105], ["O", 0.1193, 0.7909, 0.6485], ["O", 0.7452, 0.5966, 0.2252], ["La", 0.2978, 0.8566, 0.5715], ["Si", 0.6799, 0.8477, 0.1716], ["Si", 0.2466, 0.0997, 0.6806], ["Si", 0.1776, 0.1184, 0.0436], ["O", 0.9234, 0.3222, 0.189], ["O", 0.6833, 0.4438, 0.4376], ["O", 0.2611, 0.657, 0.5593], ["O", 0.0173, 0.1896, 0.339], ["O", 0.6022, 0.8203, 0.8348], ["O", 0.6847, 0.9754, 0.2116], ["O", 0.3703, 0.7378, 0.1178], ["O", 0.0065, 0.7761, 0.0003], ["O", 0.3933, 0.5231, 0.7946], ["O", 0.8372, 0.6426, 0.0217], ["O", 0.2112, 0.802, 0.9803], ["Si", 0.7454, 0.0482, 0.3091], ["La", 0.0632, 0.3286, 0.628], ["La", 0.5753, 0.0798, 0.5645], ["Si", 0.8062, 0.9222, 0.5003], ["O", 0.6859, 0.6867, 0.4341], ["O", 0.7344, 0.1378, 0.737], ["O", 0.5381, 0.338, 0.3018], ["O", 0.558, 0.2585, 0.7108], ["O", 0.7123, 0.2854, 0.5796], ["O", 0.4952, 0.1273, 0.8669], ["O", 0.2232, 0.2885, 0.4875], ["Si", 0.7651, 0.3006, 0.9399], ["La", 0.4889, 0.1643, 0.2699], ["O", 0.6418, 0.1007, 0.3797], ["O", 0.92, 0.5944, 0.4262], ["La", 0.2829, 0.4812, 0.4795], ["Si", 0.8364, 0.667, 0.1539], ["Si", 0.448, 0.2165, 0.7796], ["Si", 0.3011, 0.4217, 0.8023], ["O", 0.8852, 0.2408, 0.9715], ["O", 0.4271, 0.7355, 0.7106], ["O", 0.6711, 0.0091, 0.9265], ["O", 0.1758, 0.2506, 0.014]]}, "structure_after_r2scan": {"lattice_angstrom": [[11.895, 0.024, -0.313], [0.024, 11.828, -0.018], [-0.313, -0.018, 12.138]], "sites_fractional": [["O", 0.9128, 0.2166, 0.6676], ["Si", 0.2041, 0.5358, 0.2109], ["O", 0.4055, 0.1617, 0.4537], ["Si", 0.9144, 0.3525, 0.0663], ["Si", 0.0983, 0.1007, 0.2814], ["O", 0.8535, 0.4517, 0.5876], ["O", 0.7387, 0.3419, 0.8165], ["Si", 0.7778, 0.3784, 0.5034], ["La", 0.8977, 0.6522, 0.6064], ["O", 0.5149, 0.0926, 0.0751], ["O", 0.5472, 0.5708, 0.3112], ["O", 0.068, 0.745, 0.3463], ["O", 0.3794, 0.3056, 0.8455], ["O", 0.2458, 0.411, 0.6916], ["Si", 0.4067, 0.0043, 0.0922], ["O", 0.8105, 0.7962, 0.1789], ["O", 0.8164, 0.8481, 0.9334], ["Si", 0.8923, 0.253, 0.3013], ["O", 0.9187, 0.0036, 0.7546], ["O", 0.1661, 0.8371, 0.1794], ["O", 0.4675, 0.4593, 0.4797], ["Si", 0.1598, 0.6524, 0.6586], ["O", 0.8232, 0.9876, 0.3716], ["Si", 0.1616, 0.3794, 0.0183], ["O", 0.0722, 0.9728, 0.3192], ["O", 0.237, 0.9635, 0.7228], ["Si", 0.6879, 0.2681, 0.7132], ["La", 0.3979, 0.7575, 0.2865], ["O", 0.2196, 0.4205, 0.1376], ["Si", 0.6174, 0.7737, 0.5001], ["O", 0.3963, 0.9158, 0.9926], ["La", 0.0697, 0.9021, 0.8155], ["Si", 0.3579, 0.7839, 0.9998], ["O", 0.2433, 0.6646, 0.7711], ["O", 0.1489, 0.1782, 0.7142], ["Si", 0.5534, 0.8093, 0.709], ["O", 0.0947, 0.1139, 0.1503], ["O", 0.0707, 0.5513, 0.6499], ["O", 0.9523, 0.623, 0.207], ["O", 0.3702, 0.1428, 0.6892], ["Si", 0.1368, 0.8532, 0.3097], ["O", 0.6111, 0.7715, 0.2512], ["Si", 0.853, 0.099, 0.6876], ["O", 0.6516, 0.2351, 0.9824], ["Si", 0.2682, 0.1684, 0.459], ["O", 0.3034, 0.0955, 0.0924], ["Si", 0.1356, 0.754, 0.0744], ["Si", 0.6856, 0.8808, 0.9338], ["O", 0.857, 0.3104, 0.4163], ["O", 0.2325, 0.0661, 0.541], ["O", 0.4171, 0.7183, 0.9041], ["O", 0.7924, 0.1706, 0.2528], ["Si", 0.3771, 0.6501, 0.7968], ["Si", 0.8981, 0.7359, 0.9398], ["O", 0.4858, 0.7737, 0.4677], ["O", 0.1335, 0.025, 0.9527], ["O", 0.2532, 0.8554, 0.3846], ["O", 0.7938, 0.4156, 0.025], ["O", 0.7951, 0.0466, 0.5701], ["Si", 0.0134, 0.619, 0.3302], ["O", 0.6452, 0.7469, 0.6313], ["O", 0.5031, 0.9226, 0.65], ["O", 0.8781, 0.8337, 0.5354], ["O", 0.0273, 0.4106, 0.0246], ["O", 0.6319, 0.8314, 0.0447], ["O", 0.3111, 0.5692, 0.2896], ["O", 0.4266, 0.9592, 0.2151], ["O", 0.2184, 0.4372, 0.9128], ["O", 0.6666, 0.9017, 0.4824], ["Si", 0.5494, 0.4481, 0.3799], ["Si", 0.6565, 0.6488, 0.3045], ["Si", 0.5883, 0.115, 0.9676], ["O", 0.158, 0.6272, 0.1187], ["O", 0.2252, 0.1366, 0.3309], ["O", 0.9326, 0.7075, 0.8187], ["O", 0.1111, 0.5215, 0.308], ["O", 0.1011, 0.7754, 0.6483], ["O", 0.7402, 0.5953, 0.2187], ["La", 0.3003, 0.8461, 0.5749], ["Si", 0.6845, 0.8493, 0.1688], ["Si", 0.24, 0.0916, 0.6779], ["Si", 0.1719, 0.1145, 0.0423], ["O", 0.9203, 0.3357, 0.1989], ["O", 0.6815, 0.4396, 0.4244], ["O", 0.2504, 0.6486, 0.5606], ["O", 0.0066, 0.1828, 0.3344], ["O", 0.6145, 0.831, 0.8279], ["O", 0.6854, 0.9808, 0.2001], ["O", 0.3901, 0.7228, 0.111], ["O", 0.0129, 0.7774, 0.0139], ["O", 0.402, 0.5175, 0.8116], ["O", 0.8363, 0.6465, 0.0198], ["O", 0.2199, 0.7843, 0.9773], ["Si", 0.7299, 0.0616, 0.3015], ["La", 0.058, 0.334, 0.6368], ["La", 0.5729, 0.0829, 0.557], ["Si", 0.8046, 0.9344, 0.4922], ["O", 0.6955, 0.6858, 0.4311], ["O", 0.7247, 0.136, 0.7336], ["O", 0.5127, 0.3476, 0.2969], ["O", 0.5495, 0.2603, 0.711], ["O", 0.7027, 0.2934, 0.5827], ["O", 0.4975, 0.119, 0.8651], ["O", 0.212, 0.2868, 0.4913], ["Si", 0.7598, 0.3062, 0.9464], ["La", 0.4526, 0.1754, 0.268], ["O", 0.6219, 0.1044, 0.3677], ["O", 0.9423, 0.5912, 0.4309], ["La", 0.2853, 0.4761, 0.4796], ["Si", 0.8351, 0.6627, 0.1523], ["Si", 0.4455, 0.2115, 0.7806], ["Si", 0.3051, 0.4181, 0.812], ["O", 0.8793, 0.242, 0.9855], ["O", 0.4468, 0.7193, 0.7047], ["O", 0.6767, 0.0166, 0.9438], ["O", 0.173, 0.2456, 0.0027]]}, "notes_on_the_results": {"known_limit": "Against 12 measured cases on GaN and SiC, ten of this method's conduction edges were within about 0.8 eV, as often high as low. MgO's was about 3 eV too low, and that of an oxide of Al and Ti 1.5 eV too high. So a change in the barrier for electrons between insulators was no better than predicting none. "}, "run_times": ["r²SCAN and HSE06 on the channel's crystal in our DFT code (8 atoms): 8 s on 16 vCPUs (Intel Xeon).", "melt, quench and vibrations of the glass with PET-MAD, 6 runs (116 atoms): 2,178 to 2,872 s each on 4 vCPUs (AMD EPYC).", "r²SCAN relaxation of the glass in our DFT code, 6 runs (116 atoms): 149 to 492 s each on 16 vCPUs (AMD EPYC).", "levels of the glass in our DFT code, once with HSE06 and twice with dielectric-dependent PBE0, 6 runs (116 atoms): 288 to 485 s each on 16 vCPUs (AMD EPYC, Intel Xeon).", "melt and quench of the insulator on the channel with PET-MAD, 10 runs (296 atoms): 1,077 to 1,782 s each on 16 vCPUs (AMD EPYC).", "r²SCAN relaxation of the stack in our DFT code, 10 runs (392 atoms): 260 to 759 s each on 16 vCPUs (AMD EPYC, Intel Xeon)."]}